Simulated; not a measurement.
{"formula": "HgIn2NpBr6", "space_group": "R3", "property": "effective masses", "method": {"name": "r²SCAN+rVV10 without spin–orbit coupling or phonons, as the bare bands' conductivity masses, averaged over each edge's carriers at 300 K", "program": "The DFT code and BoltzTraP2 26.3.1", "known_error": "We have no test on magnets or on bands as narrow as its electrons', whose masses depend strongly on the functional, and whose real carriers often hop as small polarons."}, "notes": ["A carrier's mass is the harmonic mean over directions.", "The distance to the next band is the least at one k-point, among the states within 0.1 eV of the edge.", "The masses are averaged over magnetic domains.", "The moments are held in their order, which a real crystal may have lost at 300 K. Another order, even of nearly the same energy, can halve or double a heavy mass.", "Values are capped at 50 mₑ. A heavier mass is only rough, and the interpolation's noise can make it far too light.", "In reality an actinide's 5f bands are much changed by spin–orbit coupling and by correlation, which are left out, so the figures for any edge that is made of them are only a rough guide.", "The remaining notes are on the crystal's structure and ground state.", "A partly filled 5f shell has several states in r²SCAN, and a calculation can end in one that is up to 0.1 eV per atom above the lowest, with another gap and another ranking of the magnetic orders.", "The ground state's moments on neptunium are the spins alone, without the orbital moments that spin–orbit coupling brings. The real moments on neptunium, and their order, may be quite different, or they may vanish.", "r²SCAN puts the filled 5f levels of neptunium too high and the empty ones too low, so the real gap may be much wider than r²SCAN's, as it was by 1.5 to 2 eV in our tests of three dioxides.", "r²SCAN+rVV10 can choose the wrong magnetic order, or give one to a crystal that really has none."], "caution": "Some of these results are doubtful; see the notes after them.", "structure": {"cell": {"a": 7.624, "c": 23.154}, "sites": [["Hg", "3a", 0, 0, 0], ["In", "3a", 0, 0, 0.1437], ["In", "3a", 0, 0, 0.6779], ["Np", "3a", 0, 0, 0.5053], ["Br", "9b", 0.0756, 0.3262, 0.4367], ["Br", "9b", 0.0809, 0.7412, 0.2412]], "relaxed_in": "r²SCAN+rVV10", "starting_structure": "a calculated one from the Alexandria database"}, "values": {"electron_mass_mₑ": 38, "electron_masses_by_direction_mₑ": {"in the ab plane": 30, "along c": "over 50"}, "electron_density_of_states_mass_mₑ": 15, "effective_density_of_conduction_states_at_300_K_per_cm3": 1.4e+21, "distance_to_the_next_conduction_band_of_its_spin_eV": 0.01, "hole_mass_mₑ": 1.5, "hole_masses_by_direction_mₑ": {"in the ab plane": 2.0, "along c": 0.94}, "hole_density_of_states_mass_mₑ": 1.6, "effective_density_of_valence_states_at_300_K_per_cm3": 5e+19, "distance_to_the_next_valence_band_of_its_spin_eV": 0.15}, "ground_state": {"method": "r²SCAN+rVV10", "program": "dft", "energy_above_hull_meV_per_atom": 161, "magnetic_order": "antiferromagnetic", "kind_of_order_is_decided_in_this_method": false}, "notes_on_the_results": {"notes": ["Electrons: 30.3 mₑ in the ab plane and 83 along c, with a harmonic mean of 38.5. Their density-of-states mass, with all bands and valleys, is 14.6 mₑ. At the edge's own wavevector, the next band of its spin lies 0.03 eV higher. Among the states within 0.1 eV of the edge, that vertical distance falls to about 0.01 eV.", "The gap of these bands, 0.78 eV, is well under HSE06's, 1.50, so their edges may be other states than the real ones, or have other shapes.", "The magnetic cell is twice as large as the crystal's primitive cell. That folds the bands, so the next band can be the same one, brought from another wavevector.", "The remaining notes are on the crystal's structure and ground state.", "The magnetic order is undecided, since the lowest states are too close to rank with confidence. The spins lie 7.6 Å or more apart and hardly couple, so they would be paramagnetic at all but the lowest temperatures.", "The gap depends on the order: in r²SCAN+rVV10 and on the same k-points, another state, with a net moment of 3.0 μB per formula unit, has a gap that is 0.06 eV narrower."]}, "run_times": {"this_property": ["r²SCAN+rVV10 single point with band energies, 5 runs (20 atoms, 64 k-points, spin-polarised): from 3.8 min (bands at 37 k-points) to 23 min (bands at 320 k-points) on 16 vCPUs, summing to 71 min.", "BoltzTraP2, band interpolation and Boltzmann transport (20 atoms, 12 bands, 548 irreducible k-points): 4 s on 4 vCPUs (Intel Xeon).", "Together these used 19 vCPU-hours."]}}